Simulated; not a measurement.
{"film": "amorphous In–Ga–Zn oxide (In:Ga:Zn = 1:4:1)", "defect": "one added H", "series": "Added H atoms in amorphous In–Ga–Zn oxide (In:Ga:Zn = 1:4:1), from site to site", "method": "Plane-wave PAW DFT in our DFT code, at the one k-point (¼, ¼, ¼) and at the film's own fixed lattice. r²SCAN found the structures, with the middle of a smooth cutoff at 330 eV in the searches and then at 540 eV. HSE06, DD-PBE0 and HISS are single points at those structures, at 510 eV. DD-PBE0 has 1/ε∞ = 0.294 of exact exchange, by the film's calculated ε∞, and HISS is a double range-separated hybrid. An even number of electrons was relaxed without spin, and then tested for a lower magnetic state in r²SCAN, but in the hybrids only at saddles with a narrow gap. \"HSE06, relaxed\" is no single point, but has each structure converged again in HSE06. At each charge DFT relaxed starting structures about the site, and for a full shell that stayed there a learned potential proposed more. The lowest form at the site was taken, which needn't be the lowest in the cell. Where hops were searched, it then settled, step by step, into any lower minimum that it reaches with its electrons kept, either over less than 0.2 eV or, if that minimum is no hop away, by a way no higher than its lowest hop. Values are for the settled form unless they say otherwise. H was searched throughout one sphere, of radius 3.5 Å about an O, so its forms lie at different places. At +1 it's a hydroxyl. At −1 it was searched as H⁻ on metal, and separately as a hydroxyl beside two electrons that metals trap within 4.2 Å of the H, and a level takes the lower of those in each method unless it says otherwise. That second search mostly began by drawing two metals together as the O between them made way. It had no learned potential, hops or settling, so how fast its form arises is unknown, and charge 0 wasn't started from it. A formation energy has the Fermi level at the conduction edge, counts O from ½O₂ and H from ½H₂ at rest, and has Kumagai and Oba's correction for a charge's images. A level (q/q′) is the Fermi level at which those charges tie. Levels are counted from the same method's conduction edge in the perfect cell, with its atoms at rest, so a negative one is in the gap and a positive one in the band. That edge is at Γ, from a 2×2×2 mesh. Electrons that spread over more than a quarter of the atoms are the band's, and give no value. Atoms' shares and charges, lengths and harmonic wavenumbers are r²SCAN's. A free energy adds the ideal gas and three modes for each atom that comes or goes, and no other change in the film's vibrations or edges. To see whether the glass itself had relaxed, each full shell's form was undone, with any missing O put back in the best of up to 25 holes. A form one hop away wasn't, and may include such a gain. It's the end of one of the lowest few hops, and others may end lower. In, Ga and Zn count as bonded to O within 2.65, 2.35 and 2.5 Å, and to H within 2.45, 2.2 and 2.25. A bond to O is broken or made if it passes that by 0.15 Å on both sides. Coordinates are in Å from the O, the vacant site, the H or the middle of two H.", "film's_making": "The film is modelled by 8 cubic, periodic and stoichiometric cells of 174 atoms, with no surface and no hydrogen of their own. A learned potential cooled each from a melt, at 10 K/ps from 1,900 to 700 K, at no pressure. r²SCAN relaxed the cells to zero pressure, though a cube keeps a shear stress of about 1 GPa, and aged them: it put a vacancy (neutral, and +2) or a proton at each O, or a hydride beside each metal atom, relaxed, undid that and relaxed again, and kept any form that was over 0.04 eV lower with no O–O or metal–metal bond. A wider search can still find lower ones. A sputtered or ALD film isn't made so, and its structure may differ.", "known_errors": "At 34 sites r²SCAN's search was repeated with twice the effort and another seed. Of their 60 forms, 49 kept their energy within 0.05 eV. Seven came out lower, by up to 0.4 eV (about 30% of r²SCAN's gap), and four higher, by up to 0.75. Forms in five compositions were relaxed again in cells eight times as large, in r²SCAN at the lower cutoff and with no new search. Some bare vacancies then gave their electrons to the band, and fell by 0.4 to 1.5 eV (30% of r²SCAN's gap or more), so the small cell can hold forms that a film wouldn't. They were all three neutral ones whose filled level lay within 0.3 eV of the conduction edge, three of 13 from there to 0.7, and seven of nine at +1 within 0.6, but none of 13 deeper forms. With electrons kept at the defect, 39 levels moved by 0.05 eV (root mean square; 4% of that gap), and 81 formation energies by 0.06, but 20 others, in which more than five atoms move over 0.5 Å, by 0.18 (15%). At the same structures, 16 r²SCAN levels differed in VASP by 0.04 eV, and 40 formation energies by 0.07 (root mean squares; 3 and 5% of the gap). From each method's conduction edge, 29 levels lay on average 0.57 eV higher in r²SCAN than in the RPA with G₀W₀'s edge, and 0.40 higher in HSE06 (19 and 14% of G₀W₀'s gap). DD-PBE0's and HISS's differed from the RPA's by 2 and 5% of it (root mean squares), though their gaps are 17% wider. Those tests were made before the hydroxyl was searched at −1. With about twice the starts its energy stayed within 0.05 eV at 17 of 24 sites, fell at six, by up to 0.3 eV (about 25% of r²SCAN's gap), and rose at one, by 0.4. A site then also starts from the whole cell's other minima, which lowered about one in eight, by a median of 0.3 eV and up to 1.2. Others may be missed by as much. In cells eight times as large, 20 forms with two electrons trapped beside one H were relaxed again too. Five of the nine whose filled level lay over r²SCAN's conduction edge or within 0.3 eV of it gave them to the band, but none of 11 deeper ones. With their electrons kept, their levels moved by 0.05 eV (root mean square; 3% of r²SCAN's gap). With the hydroxyl, 13 r²SCAN levels differed in VASP by 0.02 eV (2% of the gap), and 11 lay on average 0.57 eV over the RPA's, HSE06's 0.36 over, DD-PBE0's 0.04 under and HISS's 0.06 over (19, 12, 1 and 2% of G₀W₀'s gap). The correction for images puts its whole charge at the H, which by a model of two point charges lowers its level by about 0.02 eV.", "lab_check": "We found no measured thermodynamic level or formation energy of this defect in an amorphous film, so those and their trends with composition are unchecked. r²SCAN and HSE06 make H a shallow donor in crystalline ZnO, In₂O₃ and β-Ga₂O₃, as H or muonium is observed to be, while DD-PBE0 and HISS put its (+1/−1) level 0.3 eV under β-Ga₂O₃'s conduction edge. In dense amorphous InGaZnO₄ each method makes the lowest H⁺ stabler than the lowest H⁻ up to the conduction edge, in all eight cells, and in HSE06 no neutral atom was stable at any of 58 sites, as measured carriers and muons imply. A hydroxyl beside two trapped electrons, which was searched after that check, is stabler than the cell's lowest H⁺ at the edge in one of them in DD-PBE0 and HISS, and in none in r²SCAN or HSE06. With no bar set, H⁻'s filled level there (at the 50 or so sites where it stood out from the valence band) was on average 27% shallower in HSE06 than a measured state that grows with H but may be OH's, and 3 to 6% deeper in HISS and DD-PBE0. Five of hydrogen's harmonic wavenumbers in crystalline ZnO and In₂O₃ were 5.3% from measured ones in r²SCAN (root mean square, with the stretches' anharmonicity taken out), which just misses our bar of 5%. HSE06's gap of amorphous InGaZnO₄ is 21% under measured ones, and DD-PBE0's and HISS's are 8 to 9% over.", "cell": {"atoms": "In12 Ga48 Zn12 O102", "side_Å": 12.95, "film's_density_g/cm³": 5.53}, "site": "cell 3, site 134, an O that was chosen at random, apart from its cell's others", "cell's_gap_eV": {"r²SCAN": 1.98, "HSE06": 3.14, "DD-PBE0": 4.28, "HISS": 4.07, "HSE06, relaxed": 3.17}, "calculated_static_permittivity_in_the_correction": 11.9, "charges": [{"charge": "+1", "starting_structures": "54, of which 19 went to another place or bonding", "hydrogen_is": "a hydroxyl", "hydrogen": [{"nearest_O_Å": 0.966, "next_O_Å": 2.23, "between_those_O_Å": 3.0, "nearest_O's_metals": "Zn at 2.01 Å (4 O), Ga at 2.01 Å (5 O)", "Bader_charge_e": 0.56}], "from_the_chosen_site_Å": 0.97, "film's_change": {"furthest_move": "Zn by 0.53 Å", "move_over_0.5_Å": "1 Zn", "bonds_broken": "1 In–O and 1 Zn–O"}, "atoms_within_3.5_Å_xyz": "H 0.00 0.00 0.00; O 0.19 0.83 0.45; O -0.23 -0.64 -2.13; Ga 1.33 1.74 -0.94; Ga -1.17 -1.87 -0.90; O -2.29 -0.36 -0.68; Zn -1.60 1.46 1.12; O -0.98 -2.30 0.93; Ga -1.60 0.73 -2.15; O 2.84 0.75 -0.02; O -0.19 2.11 -2.04; O 0.57 -2.82 -1.03; Zn -0.86 -1.33 2.62; In 2.46 -0.40 1.93; O -1.10 0.57 3.18", "H's_wavenumbers_cm⁻¹": [3740, 841, 557], "formation_energy_eV": {"r²SCAN": -0.28, "HSE06": -0.09, "DD-PBE0": 0.37, "HISS": 0.25, "HSE06, relaxed": -0.07}, "of_which_the_images'_correction_in_r²SCAN_eV": 0.13, "to_add_for_a_free_energy_eV": {"for its H, against 0.05 bar of H₂": {"100 °C": 0.43, "250 °C": 0.55}}}, {"charge": "0", "searched_without": "any start from the hydroxyl beside trapped electrons, which with one electron may be a form too, and the lowest", "starting_structures": "2, of which 2 gave electrons to the conduction band", "no_form": "r²SCAN found none here, and the hybrids weren't tried."}, {"charge": "−1", "searched_as": "H⁻ on metal", "starting_structures": "45, of which 2 went to another place or bonding and 11 gave electrons to the conduction band", "hydrogen_is": "H on metal", "hydrogen": [{"nearest_O_Å": 2.522, "its_metals": "Zn at 1.78 Å (3 O), In at 1.87 Å (5 O)", "Bader_charge_e": -0.44}], "from_the_chosen_site_Å": 1.88, "film's_change": {"furthest_move": "O by 0.72 Å", "move_over_0.5_Å": "1 O and 1 Zn", "bonds_broken": "1 In–O and 1 Zn–O", "bonds_made": "1 Ga–O"}, "atoms_within_3.5_Å_xyz": "H 0.00 0.00 0.00; Zn 1.03 -0.89 -1.15; In 1.15 0.57 1.35; O -0.68 -1.81 -1.61; O 2.29 -1.07 0.39; O -1.05 2.38 0.08; O 1.69 1.89 -0.60; O -0.18 -0.67 2.61; O -2.31 -1.37 0.36; Ga -2.36 -0.80 -1.43; Zn -2.04 -0.31 2.00; In -0.93 -2.92 0.28; Ga 0.07 2.82 -1.38; O -1.47 0.36 -2.75; O 1.81 -0.24 -2.78; O 0.76 2.48 2.21", "H's_wavenumbers_cm⁻¹": [1387, 1092, 722], "highest_filled_Kohn–Sham_level_with_over_8%_on_H,_where_near_or_over_the_valence_edge_eV": {"r²SCAN": -1.32, "HSE06": -2.27, "DD-PBE0": -3.36, "HISS": -3.06, "HSE06, relaxed": -2.31}, "formation_energy_eV": {"r²SCAN": 1.0, "HSE06": 0.77, "DD-PBE0": 0.26, "HISS": 0.35, "HSE06, relaxed": 0.74}, "of_which_the_images'_correction_in_r²SCAN_eV": 0.12, "a_lower_form_one_hop_away": {"hop": "from H on metal to a hydroxyl", "barrier_in_r²SCAN_eV": 0.51, "formation_energy_eV": {"r²SCAN": 0.95, "HSE06": 0.7, "DD-PBE0": 0.24, "HISS": 0.43, "HSE06, relaxed": 0.64}}, "to_add_for_a_free_energy_eV": {"for its H, against 0.05 bar of H₂": {"100 °C": 0.31}}}, {"charge": "−1", "searched_as": "a hydroxyl beside two trapped electrons", "starting_structures": "92, of which 32 gave electrons to the conduction band, 23 went to another place or bonding and 6 trapped their charge elsewhere in the film", "hydrogen_is": "a hydroxyl", "hydrogen": [{"nearest_O_Å": 1.041, "next_O_Å": 1.43, "between_those_O_Å": 2.47, "nearest_O's_metals": "Zn at 2.09 Å (4 O), In at 2.13 Å (5 O), Zn at 2.22 Å (5 O)", "Bader_charge_e": 0.63}], "trapped_electrons": {"of_the_highest_filled_level": "In with 4 O has 34% (and gains 0.93 e), Zn with 5 O has 7% (and gains 0.04 e)", "closest_of_those_metals": "In–Zn at 2.90 Å, against 3.33 in the perfect film"}, "from_the_chosen_site_Å": 0.63, "film's_change": {"furthest_move": "O by 2.40 Å", "move_over_0.5_Å": "5 O, 1 Ga and 1 Zn", "bonds_broken": "2 In–O, 2 Ga–O and 1 Zn–O", "bonds_made": "1 In–O and 1 Zn–O"}, "atoms_within_3.5_Å_xyz": "H 0.00 0.00 0.00; O 0.26 -0.95 0.34; O -0.45 1.31 -0.34; Zn -2.15 1.08 0.36; Ga 0.89 1.81 -1.44; O 2.40 0.81 -0.52; In 1.83 -0.62 1.74; Zn 1.57 -1.94 -0.96; Zn -1.29 -1.48 1.83; O -2.61 -0.99 -0.05; Ga -1.74 -1.82 -1.41; O -1.08 -0.55 -2.68; O -1.64 0.50 2.49; O 1.40 1.38 2.36; Ga -0.36 1.84 2.61; O -0.14 -2.71 -1.72; O 0.46 -1.77 2.87", "H's_wavenumbers_cm⁻¹": [2266, 1291, 1161], "trapped_electrons'_Kohn–Sham_level_eV": {"r²SCAN": -0.28, "HSE06": -0.83, "DD-PBE0": -1.78, "HISS": -1.24, "HSE06, relaxed": -0.91}, "formation_energy_eV": {"r²SCAN": 0.72, "HSE06": 0.42, "DD-PBE0": -0.04, "HISS": 0.19, "HSE06, relaxed": 0.38}, "of_which_the_images'_correction_in_r²SCAN_eV": 0.1, "relaxed_at_+1,_in_r²SCAN_at_the_lower_cutoff": {"over_the_form_given_at_+1_eV": 0.48, "film's_furthest_atom_from_its_first_place_Å": 2.02}}], "level_(+1/−1)_from_the_conduction_edge_eV": {"r²SCAN": 0.5, "HSE06": 0.26, "DD-PBE0": -0.2, "HISS": -0.03, "HSE06, relaxed": 0.22}, "that_level_with_each_form_at_−1_eV": {"searched as H⁻ on metal": {"r²SCAN": 0.64, "HSE06": 0.43, "DD-PBE0": -0.05, "HISS": 0.05, "HSE06, relaxed": 0.41}, "searched as a hydroxyl beside two trapped electrons": {"r²SCAN": 0.5, "HSE06": 0.26, "DD-PBE0": -0.2, "HISS": -0.03, "HSE06, relaxed": 0.22}}, "that_level_with_the_lower_forms_one_hop_away_eV": {"r²SCAN": 0.5, "HSE06": 0.26, "DD-PBE0": -0.2, "HISS": -0.03, "HSE06, relaxed": 0.22}, "stable_charge_at_the_conduction_edge,_before_any_hop": {"r²SCAN": "+1", "HSE06": "+1", "DD-PBE0": "−1", "HISS": "−1", "HSE06, relaxed": "+1"}, "those_methods_agree_on_it": false, "notes": ["In the second form at −1, in r²SCAN, the highest filled level lies over the conduction edge or within 0.3 eV of it, so in a larger cell the band may take its electrons."], "note_on_the_runs": "A run of rough relaxations has up to four, with the time of all and the steps of the longest.", "run_times": ["rough r²SCAN relaxations of a search, in our DFT code, 57 runs (174 to 175 atoms): 87 to 2,253 s each on 4 vCPUs (AMD EPYC, Intel Xeon).", "relaxations with a learned potential, and not DFT, 2 runs (175 atoms): 6 s each on one shared H100.", "r²SCAN relaxation and single point, in our DFT code, 4 runs (174 to 175 atoms): 225 to 256 s each on 8 vCPUs (AMD EPYC, Intel Xeon).", "single points in HSE06, DD-PBE0, HISS, with the search for lower states, in our DFT code, 2 runs (175 atoms): 43 to 47 s each on one H100.", "HSE06 relaxation and single point, in our DFT code, 2 runs (175 atoms): 27 to 35 s each on one H100.", "r²SCAN force constants by finite differences, in our DFT code, 3 runs (175 atoms): 207 to 521 s each on 8 vCPUs (AMD EPYC, Intel Xeon).", "the molecule H₂ in each method, in our DFT code (2 atoms): 68 s on one H200.", "single points in HSE06, DD-PBE0, HISS, with the search for lower states, in our DFT code, 2 runs (174 to 175 atoms): 748 to 1,598 s each on 16 vCPUs (AMD EPYC, Intel Xeon).", "HSE06 relaxation and single point, in our DFT code, 2 runs (174 to 175 atoms): 477 to 660 s each on 16 vCPUs (AMD EPYC, Intel Xeon).", "single points in r²SCAN, HSE06, DD-PBE0, HISS, with the search for lower states, in our DFT code (174 atoms): 3,505 s on 32 vCPUs (Intel Xeon).", "single points in HSE06, with the search for lower states, in our DFT code (174 atoms): 40 s on one H100."]}